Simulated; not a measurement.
{"formula": "MgCrRh14", "space_group": "P4/mmm", "property": "Bader charges", "method": {"name": "r²SCAN, with Bader's analysis of the density", "program": "our DFT code", "known_error": "In our tests on over 100 crystals, our DFT code's and VASP's mean charges of an element differed by 0.01 e in the median, and by about 0.3 e at most, in perchlorates, where our DFT code's match a calculation with all the electrons."}, "notes": ["Sites are numbered by element in the order of the structure's list, and are given only where an element's atoms differ by 0.05 e or more.", "A Bader charge is not an oxidation state: in a salt it's usually smaller, and in an alloy it also counts how the atoms share the space.", "Our own script averages the atoms' charges, and gives any maximum of the density on a bond between two like atoms of a non-metal or metalloid to those atoms.", "Electrons between the atoms, as in an electride, count as an atom's unless the density has a maximum there.", "The remaining notes are on the crystal's structure and ground state.", "r²SCAN puts the magnetic metals Cr, Fe and Co too low in energy beside many of their compounds, so one that has been made can seem unstable, most of all where that element is among its competing phases.", "r²SCAN can give a metal moments that are too large, or that the real one lacks, and can choose the wrong order."], "structure": {"cell": {"a": 5.376, "c": 7.639}, "sites": [["Mg", "1a", 0, 0, 0], ["Cr", "1c", 0.5, 0.5, 0], ["Rh", "1b", 0, 0, 0.5], ["Rh", "1d", 0.5, 0.5, 0.5], ["Rh", "2e", 0, 0.5, 0.5], ["Rh", "2f", 0, 0.5, 0], ["Rh", "8r", 0.2523, 0.2523, 0.2526]], "relaxed_in": "r²SCAN", "starting_structure": "a calculated one from the Alexandria database"}, "values": {"mean_charges_e": {"Mg": 1.61, "Cr": 1.01, "Rh": -0.19}, "charges_of_unlike_sites_e": {"Rh1": 0.0, "Rh2": 0.07, "Rh3": -0.03, "Rh4": -0.43, "Rh5": -0.22}, "mean_basin_volumes_Å3": {"Mg": 4.8, "Cr": 9.8, "Rh": 14.7}}, "ground_state": {"method": "r²SCAN", "program": "our DFT code", "energy_above_hull_meV_per_atom": 25, "magnetic_order": "antiferromagnetic"}, "run_times": {"this_property": ["Our DFT code, r²SCAN single point with Bader charges (32 atoms, 384 k-points, spin-polarised): 2.3 min on 16 vCPUs (Intel Xeon)."]}}